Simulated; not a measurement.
{"formula": "Ni5AlAs2", "space_group": "Immm", "property": "plasma frequency and Fermi velocity", "method": {"name": "r²SCAN", "program": "The DFT code and BoltzTraP2 26.3.1", "known_error": "In our tests on 28 metals, its plasma frequencies missed the measured ones by 13% in the median and were mostly too high, most of all in the magnets Fe and FeSn, at 1.7 and 2.6 times the measured."}, "notes": ["BoltzTraP2 interpolated the bands from 2236 irreducible k-points. The sums over the Fermi surface are at 300 K, without spin–orbit coupling. The plasma frequency is Drude's, unscreened. All electrons are taken to have one mean free path λ, which isn't calculated. Correlations that make electrons heavier are left out."], "values": {"plasma_frequency_eV": 4.21, "rms_fermi_velocity_1e5_m_per_s": 3.45, "resistivity_times_mean_free_path_1e-16_ohm_m2": 10.8, "lowest_plasma_frequency_eV": 3.2, "highest_plasma_frequency_eV": 5.09, "resistivity_times_mean_free_path_along_best_axis_1e-16_ohm_m2": 7.84, "resistivity_times_mean_free_path_along_worst_axis_1e-16_ohm_m2": 17.4}, "structure": {"cell": {"a": 3.622, "b": 5.01, "c": 11.085}, "sites": [["Ni", "2a", 0, 0, 0], ["Ni", "8l", 0, 0.2507, 0.3848], ["Al", "2d", 0.5, 0, 0.5], ["As", "4i", 0, 0, 0.2084]], "relaxed_in": "r²SCAN", "starting_structure": "a calculated one from the Alexandria database"}, "ground_state": {"method": "r²SCAN", "program": "dft", "energy_above_hull_meV_per_atom": 67, "magnetic_order": "none"}, "notes_on_the_results": {"notes": ["The plasma frequency is 5.09 eV along a, 4.14 along c and 3.20 along b, with a root mean square of 4.21. On their own k-mesh, these sums have 0.72 states per eV and atom at the Fermi level.", "The resistivity times λ is 7.84 × 10⁻¹⁶ Ω m² along a, 10.7 along c and 17.4 along b, with a harmonic mean of 10.8."]}, "run_times": {"this_property": ["r²SCAN single point with band energies (8 atoms, 480 k-points, bands at 162 k-points): 21 s on 4 vCPUs (AMD EPYC).", "r²SCAN single point with band energies, 7 runs (8 atoms, 480 k-points): from 12 s (bands at 322 k-points) to 16 s (bands at 1,118 k-points) on 16 vCPUs (AMD EPYC), summing to 96 s.", "BoltzTraP2, band interpolation and Boltzmann transport, 4 runs (8 atoms, 5 bands): from 5 s (322 irreducible k-points) to 27 s (2,236 irreducible k-points) on 4 vCPUs (AMD EPYC), summing to 46 s.", "Together these used 30 vCPU-minutes."]}}